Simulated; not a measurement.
{"formula": "K3Zr(SO4)F5·H2O", "space_group": "P2_1/c", "property": "a calculation that gave no result", "of": {"calculation": "Bader's analysis"}, "method": {"name": "Bader's analysis, for the crystal as relaxed in r²SCAN", "program": "dft"}, "notes": ["The remaining notes are on the crystal's structure and ground state.", "The gap in r²SCAN is typically 20 to 30% too narrow, by our tests."], "structure": {"cell": {"a": 6.69, "b": 16.689, "c": 10.967, "beta": 127.45}, "sites": [["K", "4e", 0.0652, 0.1182, 0.4694], ["K", "4e", 0.2934, 0.1625, 0.1847], ["K", "4e", 0.4157, 0.6168, 0.5451], ["Zr", "4e", 0.2247, 0.6937, 0.801], ["H", "4e", 0.4033, 0.5515, 0.0648], ["H", "4e", 0.4814, 0.5091, 0.8036], ["S", "4e", 0.0255, 0.039, 0.829], ["O", "4e", 0.04, 0.0923, 0.7238], ["O", "4e", 0.0452, 0.0428, 0.2286], ["O", "4e", 0.1842, 0.5793, 0.677], ["O", "4e", 0.26, 0.0421, 0.9853], ["O", "4e", 0.3659, 0.5211, 0.1244], ["F", "4e", 0.0996, 0.222, 0.9035], ["F", "4e", 0.1144, 0.7397, 0.9227], ["F", "4e", 0.3016, 0.6884, 0.3027], ["F", "4e", 0.4866, 0.6377, 0.0037], ["F", "4e", 0.4889, 0.192, 0.7172]], "relaxed_in": "r²SCAN", "starting_structure": "a calculated one from the Materials Project"}, "ground_state": {"method": "r²SCAN", "program": "dft", "energy_above_hull_meV_per_atom": 2, "magnetic_order": "none"}, "notes_on_the_results": {"notes": ["The DFT code has no result, since this run didn't finish."]}, "run_times": {"this_calculation": ["r²SCAN single point with Bader charges, stopped by an error, 3 runs (68 atoms, 48 k-points): 5.9 to 16 min each on 16 vCPUs, summing to 27 min."]}}